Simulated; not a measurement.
{"formula": "CeGa2Al2", "space_group": "I4/mmm", "property": "phonon-limited electrical resistivity", "method": {"name": "An attempt at harmonic phonons and their coupling to each spin's electrons by linear response in PBEsol, without spin–orbit coupling, and then at the Boltzmann equation with the spins held as they came out, whose result our own script scales to the converged plasma energies", "program": "dft"}, "notes": ["Magnons and disorder of the spins are left out. They add to the resistivity and mix the two spins' currents, the more so the nearer the ordering temperature is, which isn't calculated here. PBEsol treats the f electrons of Ce as ordinary band electrons, which is wrong where they are nearly localised. Spin–orbit coupling, which mixes the spins, is left out too, and may matter with Ce.", "These numbers are for spins that are held in order, which can itself make directions differ. If the real crystal orders only below 300 K, or not at all, then at 300 K its current isn't polarised, and any disordered moments may scatter more than the phonons do.", "It's in PBEsol since we don't run r²SCAN's linear response on magnets.", "The remaining notes are on the crystal's structure and ground state.", "r²SCAN leaves the 4f electron of trivalent Ce at the Fermi level, which can make an insulator a metal. A partly filled 4f shell has several states in r²SCAN, and a calculation can end in one that is up to 0.1 eV per atom above the lowest.", "r²SCAN can give a metal moments that are too large, or that the real one lacks, and can choose the wrong order."], "caution": "Some of these results are doubtful; see the notes after them.", "structure": {"cell": {"a": 4.216, "c": 11.129}, "sites": [["Ce", "2a", 0, 0, 0], ["Ga", "4e", 0, 0, 0.3871], ["Al", "4d", 0, 0.5, 0.25]], "relaxed_in": "r²SCAN", "starting_structure": "a calculated one from the Materials Project"}, "values": {"resistivity_300K_microohm_cm": null}, "ground_state": {"method": "r²SCAN", "program": "dft", "energy_above_hull_meV_per_atom": 0, "magnetic_order": "ferromagnetic", "kind_of_order_is_decided_in_this_method": false}, "notes_on_the_results": {"notes": ["No value is given. PBEsol loses or turns 52% of its moments, so the response would be of another state than the ground state's. Either state may be the real one.", "Its moments change by 35% with the smearing and k-points of the linear response, so they are too fragile for it. The run's numbers follow all the same. They may be far off.", "The DFT code relaxed the crystal again in PBEsol, starting from the ground state's magnetic order, where its volume is 4.1% smaller. The moments within its atoms' spheres are 52% below the ground state's, and its net moment is 0.54 μB per formula unit, against the ground state's 1.19. Linear response gave its harmonic phonons and their coupling to each spin's electrons, on a mesh that stands for a supercell 12 Å wide.", "With the spins held as they came out, the Boltzmann equation gives a perfect crystal 18.6 μΩ cm from phonons at 300 K, as the inverse of its mean conductivity. It is 22.1 along a, 22.4 along b and 14.0 along c. The mean free path, weighted by the current, is 8.42 nm.", "Carriers, in PBEsol: those of the majority spin have a plasma energy of 1.89 eV and 1.12 states per eV per atom, with λ = 0.16 and λ_tr = 0.17. Those of the minority have a plasma energy of 2.97 eV and 0.25 states per eV per atom, with λ = 0.25 and λ_tr = 0.24. λ_tr counts each collision by how much it turns the current.", "By Ziman's formula, each spin's conductivity goes as its plasma energy squared over λ_tr. If only phonons scatter, and no collision flips a spin, the current's spin polarisation is then −26%.", "By Drude's formula, the resistivity is scaled from the plasma energies on the Fermi surface's mesh to the converged ones. On half as many points along each axis of that mesh, it differs by up to 3%. For any spin that carries much of the current, the full mesh's density of states is within 3% of the converged one. The phonons' own mesh wasn't refined. The phonons were calculated directly at none of the wavevectors that would double the magnetic cell, so an instability there could be missed.", "The remaining notes are on the crystal's structure and ground state.", "The magnetic order is undecided, since the lowest states are too close to rank with confidence.", "A distortion to a lower symmetry strains the crystal by up to 0.2%, which is averaged out in the structure that is given."], "on_the_method": {"known_error": "It leaves out magnons and disorder of the spins, and in our tests it gave 0.24 to 0.79 times the measured resistivities of seven magnets that are ordered at 300 K, and Fe's current a polarisation of 21%, against 77% measured in a film (arXiv:2412.20531), but no crystal in those tests has f electrons among its bands. Those runs had passed the checks that this one failed."}}, "run_times": {"this_property": ["PBEsol single point (10 atoms, 60 k-points, spin-polarised): 9 s on 4 vCPUs (AMD EPYC).", "PBEsol single point (10 atoms, 480 k-points, spin-polarised): 16 s on 16 vCPUs (AMD EPYC).", "PBEsol relaxation (10 atoms, 240 k-points, spin-polarised, 5 steps): 19 s on 16 vCPUs (AMD EPYC).", "PBEsol DFPT electron–phonon coupling with its ground state and Boltzmann resistivity (10 atoms, 243 k-points, 9-point q-mesh, 4,608-point fine k- and q-mesh, spin-polarised): 99 min on 60 vCPUs (Intel Xeon).", "Together these used 99 vCPU-hours."]}}